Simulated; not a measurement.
{"formula": "LaAl2", "space_group": "Fd-3m", "property": "cell", "units": {"volume": "Å³ per atom", "a": "Å"}, "notes": ["A calculated cell leaves out zero-point and thermal expansion, unless its method names them.", "The starting structure is a calculated one from the Materials Project, with 6 atoms in the primitive cell.", "A method without structure_from relaxed the crystal itself. Its time sums all of its runs on this crystal, with any search of magnetic orders. A method with structure_from starts from that ground state, whose runs its time leaves out, and so does one with relaxed_again_from, which then relaxes the crystal by its own method. Runs on elements and free atoms, which many crystals share, are mostly left out too. Machines differ, so like runs' times can differ severalfold. K-points are counted before symmetry."], "calculated": {"the local density approximation": [{"method": "LDA", "program": "our DFT code", "values": {"volume": 21.27, "a": 7.992}, "vCPU_hours": 0.18, "longest_run": "Our DFT code, LDA single point (12 atoms, 216 k-points, spin-polarised, light settings): 21 s on 4 vCPUs (Intel Xeon)"}], "GGAs": [{"method": "AM05", "program": "VASP 6.6.1", "values": {"volume": 21.72, "a": 8.048}}, {"method": "BLYP", "program": "our DFT code", "values": {"volume": 23.73, "a": 8.289}, "vCPU_hours": 0.15, "longest_run": "Our DFT code, BLYP single point (12 atoms, 108 k-points, spin-polarised, light settings): 19 s on 4 vCPUs (Intel Xeon)"}, {"method": "PBE", "program": "our DFT code", "values": {"volume": 22.55, "a": 8.149}, "vCPU_hours": 0.12, "longest_run": "Our DFT code, PBE single point (12 atoms, 108 k-points, spin-polarised, light settings): 15 s on 4 vCPUs (Intel Xeon)"}, {"method": "PBEsol", "program": "our DFT code", "values": {"volume": 21.82, "a": 8.06}, "vCPU_hours": 0.12, "longest_run": "Our DFT code, PBEsol single point (12 atoms, 108 k-points, spin-polarised, light settings): 12 s on 4 vCPUs (Intel Xeon)"}, {"method": "revPBE", "program": "our DFT code", "values": {"volume": 22.94, "a": 8.196}, "vCPU_hours": 0.12, "longest_run": "Our DFT code, revPBE single point (12 atoms, 108 k-points, spin-polarised, light settings): 16 s on 4 vCPUs (AMD EPYC)"}, {"method": "RPBE", "program": "our DFT code", "values": {"volume": 23.08, "a": 8.213}, "vCPU_hours": 0.12, "longest_run": "Our DFT code, RPBE single point (12 atoms, 108 k-points, spin-polarised, light settings): 12 s on 4 vCPUs (Intel Xeon)"}, {"method": "PBEsol, at 300 K with vibrations, on the crystal relaxed again in that", "program": "Our DFT code; the learned potential PET-MAD; the learned potential PET-OMat", "relaxed_again_from": "r²SCAN", "calculation": "quasi-harmonic phonons", "notes": ["Learned potentials only chose its wavevectors and screened its stability."], "values": {"volume": 22.09}, "details": {"volume": "and 21.82 without them"}, "vCPU_hours": 0.43, "longest_run": "Our DFT code, PBEsol single point (12 atoms, 108 k-points): 27 s on 4 vCPUs (Intel Xeon)"}], "GGAs with dispersion forces": [{"method": "BEEF-vdW", "program": "VASP 6.6.1", "values": {"volume": 22.45, "a": 8.137}}, {"method": "optB86b-vdW", "program": "VASP 6.6.1", "values": {"volume": 22.14, "a": 8.099}}, {"method": "optB88-vdW", "program": "VASP 6.6.1", "values": {"volume": 22.47, "a": 8.14}}, {"method": "PBE+D3", "program": "our DFT code", "values": {"volume": 21.64, "a": 8.038}, "vCPU_hours": 0.1, "longest_run": "Our DFT code, PBE+D3 single point (12 atoms, 108 k-points, spin-polarised, light settings): 11 s on 4 vCPUs (Intel Xeon)"}, {"method": "rev-vdW-DF2", "program": "VASP 6.6.1", "values": {"volume": 22.18, "a": 8.104}}, {"method": "revPBE+D3", "program": "our DFT code", "values": {"volume": 21.31, "a": 7.997}, "vCPU_hours": 0.11, "longest_run": "Our DFT code, revPBE+D3 single point (12 atoms, 256 k-points, spin-polarised, light settings): 16 s on 4 vCPUs (AMD EPYC)"}, {"method": "rVV10", "program": "VASP 6.6.1", "values": {"volume": 22.58, "a": 8.153}}, {"method": "vdW-DF-cx", "program": "VASP 6.6.1", "values": {"volume": 21.95, "a": 8.076}}, {"method": "vdW-DF2", "program": "VASP 6.6.1", "values": {"volume": 23.63, "a": 8.277}}, {"method": "vdW-DF3-opt2", "program": "VASP 6.6.1", "values": {"volume": 22.07, "a": 8.091}}], "meta-GGAs": [{"method": "LAK", "program": "VASP 6.6.1", "values": {"volume": 22.91, "a": 8.193}}, {"method": "MS2", "program": "VASP 6.6.1", "values": {"volume": 21.96, "a": 8.078}}, {"method": "revTPSS", "program": "VASP 6.6.1", "values": {"volume": 21.96, "a": 8.078}}, {"method": "r²SCAN", "program": "our DFT code", "values": {"volume": 22.42, "a": 8.134}, "vCPU_hours": 0.096, "longest_run": "Our DFT code, r²SCAN single point (12 atoms, 108 k-points, spin-polarised, light settings): 14 s on 4 vCPUs (Intel Xeon)"}, {"method": "r²SCAN", "program": "VASP 6.6.1", "values": {"volume": 22.31, "a": 8.12}}, {"method": "r²SCAN+D3", "program": "our DFT code", "values": {"volume": 22.01, "a": 8.084}, "vCPU_hours": 0.09, "longest_run": "Our DFT code, r²SCAN+D3 single point (6 atoms, 6×6×6 k-mesh, spin-polarised, light settings): 10 s on 4 vCPUs (Intel Xeon)"}, {"method": "r²SCAN+D4", "program": "our DFT code", "values": {"volume": 22.19, "a": 8.106}, "vCPU_hours": 0.11, "longest_run": "Our DFT code, r²SCAN+D4 single point (12 atoms, 108 k-points, spin-polarised, light settings): 14 s on 4 vCPUs (AMD EPYC)"}, {"method": "r²SCAN+rVV10", "program": "our DFT code", "values": {"volume": 22.23, "a": 8.111}, "vCPU_hours": 0.14, "longest_run": "Our DFT code, r²SCAN+rVV10 single point (12 atoms, 108 k-points, spin-polarised, light settings): 16 s on 4 vCPUs (Intel Xeon)"}, {"method": "SCAN", "program": "VASP 6.6.1", "values": {"volume": 22.25, "a": 8.112}}, {"method": "r²SCAN, at 300 K with vibrations", "program": "Our DFT code; the learned potential PET-MAD; the learned potential PET-OMat", "structure_from": "r²SCAN", "calculation": "quasi-harmonic phonons", "notes": ["Learned potentials only chose its wavevectors and screened its stability."], "values": {"volume": 22.69}, "details": {"volume": "and 22.42 without them"}, "vCPU_hours": 0.85, "longest_run": "Our DFT code, r²SCAN single point (12 atoms, 96 k-points): 55 s on 4 vCPUs (Intel Xeon)"}], "hybrid functionals": [{"method": "B3LYP", "program": "our DFT code", "values": {"volume": 23.26, "a": 8.234}, "vCPU_hours": 0.38, "longest_run": "Our DFT code, B3LYP relaxation (6 atoms, 5×5×5 k-mesh, 4 steps): 65 s on 16 vCPUs (AMD EPYC)"}, {"method": "HSE06", "program": "our DFT code", "values": {"volume": 22.42, "a": 8.134}, "vCPU_hours": 0.24, "longest_run": "Our DFT code, HSE06 relaxation (6 atoms, 5×5×5 k-mesh, 2 steps): 35 s on 16 vCPUs (AMD EPYC)"}, {"method": "HSE06+D3", "program": "our DFT code", "values": {"volume": 21.17, "a": 7.979}, "vCPU_hours": 0.51, "longest_run": "Our DFT code, HSE06+D3 relaxation (6 atoms, 5×5×5 k-mesh, 5 steps): 83 s on 16 vCPUs (Intel Xeon)"}, {"method": "HSEsol", "program": "our DFT code", "values": {"volume": 21.97, "a": 8.078}, "vCPU_hours": 0.4, "longest_run": "Our DFT code, HSEsol relaxation (6 atoms, 5×5×5 k-mesh, 4 steps): 69 s on 16 vCPUs (AMD EPYC)"}, {"method": "PBE0", "program": "our DFT code", "values": {"volume": 22.42, "a": 8.134}, "vCPU_hours": 0.22, "longest_run": "Our DFT code, PBE0 relaxation (6 atoms, 5×5×5 k-mesh, 2 steps): 30 s on 16 vCPUs (Intel Xeon)"}, {"method": "r²SCAN0", "program": "our DFT code", "values": {"volume": 22.37, "a": 8.128}, "vCPU_hours": 0.33, "longest_run": "Our DFT code, r²SCAN0 relaxation (6 atoms, 5×5×5 k-mesh, 4 steps): 52 s on 16 vCPUs (AMD EPYC)"}, {"method": "r²SCANh", "program": "our DFT code", "values": {"volume": 22.36, "a": 8.126}, "vCPU_hours": 0.35, "longest_run": "Our DFT code, r²SCANh relaxation (6 atoms, 5×5×5 k-mesh, 4 steps): 56 s on 16 vCPUs (AMD EPYC)"}]}, "without_a_value": [{"methods": ["OFR2 in VASP"], "why": "Our set-up doesn't run it."}, {"methods": ["AFQMC on the volume, on r²SCAN in our DFT code"], "why": "Our set-up doesn't run it: AFQMC isn't set up for La, for want of an atomic dataset with which its Hartree–Fock and RPA parts are known to be sound."}]}